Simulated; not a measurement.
{"formula": "Sc2ZrIr3", "space_group": "Cmmm", "property": "plasma frequency and Fermi velocity", "method": {"name": "r²SCAN", "program": "The DFT code and BoltzTraP2 26.3.1", "known_error": "In our tests on 28 metals, its plasma frequencies missed the measured ones by 13% in the median and were mostly too high, most of all in the magnets Fe and FeSn, at 1.7 and 2.6 times the measured."}, "notes": ["BoltzTraP2 interpolated the bands from 2194 irreducible k-points. The sums over the Fermi surface are at 300 K, without spin–orbit coupling. The plasma frequency is Drude's, unscreened. All electrons are taken to have one mean free path λ, which isn't calculated. Correlations that make electrons heavier are left out."], "values": {"plasma_frequency_eV": 5.19, "rms_fermi_velocity_1e5_m_per_s": 7.24, "resistivity_times_mean_free_path_1e-16_ohm_m2": 14.0, "lowest_plasma_frequency_eV": 3.48, "highest_plasma_frequency_eV": 7.42, "resistivity_times_mean_free_path_along_best_axis_1e-16_ohm_m2": 6.85, "resistivity_times_mean_free_path_along_worst_axis_1e-16_ohm_m2": 31.6}, "structure": {"cell": {"a": 4.453, "b": 13.353, "c": 3.442}, "sites": [["Sc", "4i", 0, 0.3309, 0], ["Zr", "2a", 0, 0, 0], ["Ir", "2c", 0.5, 0, 0.5], ["Ir", "4j", 0, 0.1652, 0.5]], "relaxed_in": "r²SCAN", "starting_structure": "a calculated one from the Alexandria database"}, "ground_state": {"method": "r²SCAN", "program": "dft", "energy_above_hull_meV_per_atom": 27, "magnetic_order": "none"}, "notes_on_the_results": {"notes": ["The plasma frequency is 7.42 eV along c, 3.70 along a and 3.48 along b, with a root mean square of 5.19. On their own k-mesh, these sums have 0.34 states per eV and atom at the Fermi level.", "The resistivity times λ is 6.85 × 10⁻¹⁶ Ω m² along c, 27.4 along a and 31.6 along b, with a harmonic mean of 14.0."]}, "run_times": {"this_property": ["r²SCAN single point with band energies (6 atoms, 432 k-points, bands at 136 k-points): 16 s on 4 vCPUs (Intel Xeon).", "r²SCAN single point with band energies, 7 runs (6 atoms, 432 k-points): from 5 s (bands at 822 k-points) to 17 s (bands at 1,097 k-points) on 16 vCPUs, summing to 72 s.", "BoltzTraP2, band interpolation and Boltzmann transport, 4 runs (6 atoms, 7 bands): from 13 s (336 irreducible k-points) to 36 s (2,194 irreducible k-points) on 4 vCPUs (AMD EPYC), summing to 82 s.", "Together these used 26 vCPU-minutes."]}}